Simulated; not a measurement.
{"formula": "Ca2AgSi", "space_group": "Fm-3m", "property": "orbital make-up of the electronic states", "method": {"name": "r²SCAN, with Löwdin's projections of the states", "program": "our DFT code", "known_error": "In our tests on 61 crystals, our DFT code and VASP agreed within 0.05 eV on a centre and 1 point on a share nine times in ten, but another choice of orbitals often changes a share by 10 to 60% of itself, and typically moves a centre by 0.1 eV, or by 0.3 for an early metal's d and 0.7 for a metal's p."}, "notes": ["Our DFT code projects the states on free atoms' orbitals, made orthogonal by Löwdin's method, and our own script averages over energy, so counts and shares are approximate.", "A shell's centre is the mean energy of the middle 80% of its filled states, over all its element's atoms, and its marks are the means around their 10% and 90% points. Its count includes its share of the bonds, so a formally empty shell has one too.", "Energies are from the Fermi level, and states are counted down to −12 eV, or −17 for Si 3p. A shell may have gaps between its marks, so its centre is a mean and needn't be a level. Weight in a distant band can pull a mark far out, and the centre too.", "Densities of states are of both spins, and are converged to about 5%, except beside narrow peaks and in dips. Those at the Fermi level are averaged over about 0.1 eV, so beside a steep edge they take in its tail.", "The rest of the states lies in shells that aren't named, such as most elements' outer s, or in no orbital, as between the atoms. Most metals' empty p shells aren't projected on, so their neighbours' counts and shares take in part of that weight.", "The empty d shell of Ca is projected on for the shares, and not for the counts.", "The d shell of Ca is wide enough to take in part of the neighbours' states, so its weight at the Fermi level can be too high."], "values": {"filled_shells": {"Ag 4d": {"electrons_per_atom": 9.9, "centre_eV": -4.87, "lower_mark_eV": -5.0, "upper_mark_eV": -4.7}, "Si 3p": {"electrons_per_atom": 4.1, "centre_eV": -1.45, "lower_mark_eV": -3.5, "upper_mark_eV": -0.5}}, "states_at_the_fermi_level_per_eV_per_atom": 0.49, "mean_states_per_eV_per_atom_in_ranges_from_the_fermi_level": {"−1.5 to 0 eV": 0.64, "−0.3 to 0 eV": 0.38, "0 to 0.3 eV": 0.32, "0 to 1.5 eV": 0.27}, "shares_at_the_fermi_level_percent": {"Ca 3d": 42, "Si 3p": 38, "Ag 4d": 3, "the rest": 18}, "states_at_the_fermi_level_per_eV_per_atom_of_its_element": {"Ca 3d": 0.41, "Ag 4d": 0.05, "Si 3p": 0.74}}, "structure": {"cell": {"a": 7.233}, "sites": [["Ca", "8c", 0.25, 0.25, 0.25], ["Ag", "4a", 0, 0, 0], ["Si", "4b", 0.5, 0.5, 0.5]], "relaxed_in": "r²SCAN", "starting_structure": "a calculated one from the Alexandria database"}, "ground_state": {"method": "r²SCAN", "program": "our DFT code", "energy_above_hull_meV_per_atom": 77, "magnetic_order": "none"}, "notes_on_the_results": {"notes": ["Within 1.5 eV of the Fermi level the density of states, per eV and atom and averaged over about 0.1 eV, is highest (1.03) at −1.30 eV. It stays above half of that from −1.53 to −0.53 eV, which reaches beyond those 1.5 eV. Within 1.5 eV of the Fermi level it is lowest (0.15) at +1.00 eV."]}, "run_times": {"this_property": ["Our DFT code, r²SCAN single point with density of states, 2 runs (4 atoms, 9×9×9 k-mesh, 16×16×16 k-mesh for the density of states): 15 s each on 4 vCPUs (Intel Xeon).", "Of these, the runs added for the analysis of the shells (methods run: r²SCAN) used 60 vCPU-seconds.", "Of these, the runs added for the analysis of the Fermi level (methods run: r²SCAN) used 60 vCPU-seconds.", "A calculation may also rest on runs that weren't added for it."]}}